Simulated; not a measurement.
{"formula": "V3Zn3N", "space_group": "Fd-3m", "property": "relaxed structure and formation energy", "method": {"name": "r²SCAN", "program": "dft", "known_error": "On alloys and other crystals with few anions or none in our tests, it missed measured formation enthalpies by 0.05 eV per atom and volumes by 1.5% on average. Its competing phases and elements may have used any of our builds. Put on one zero, their energies agreed within 0.13 meV per atom in nine of ten, but about one magnetic run in fifty ended in another state."}, "notes": ["A learned potential took the relaxation's first steps, and DFT finished it. No distortion of lower symmetry was looked for, except any that an order of spins or orbitals brings, so the crystal may be unstable against one.", "The hull is built from a list of measured and predicted phases of these elements, in the same method. Most of those were relaxed by a learned potential and then loosely by DFT, which in a few left the potential's cell as it was.", "In our tests the cohesive energies of 22 transition metals missed by 0.4 eV per atom on average, and a compound carries its elements' errors in proportion.", "The states at the Fermi level are averaged over about 0.1 eV.", "A label such as Zn1 counts that element's sites, in the structure's order.", "The formation energy is relative to bcc V, hcp Zn and N₂ molecules.", "Our list of phases has no other structure of this formula, so none was compared."], "values": {"formation_energy_eV_per_atom": -0.506, "energy_above_hull_meV_per_atom": 48, "cohesive_energy_eV_per_atom": 3.82, "band_gap_eV": 0.0, "states_at_fermi_level_per_eV_per_atom": 0.65, "unenhanced_sommerfeld_coefficient_mJ_per_K2_per_mol_of_atoms": 1.54, "density_g_per_cm3": 7.23, "volume_Å3_per_atom": 11.91, "magnetic_order": "none", "dimensions_of_bonding": 3, "is_polar": false, "nearest_neighbours_Å": {"V–N": 2.03, "Zn–Zn": 2.39}, "neighbours": {"V": "2 N at 2.03 Å (147° apart), 6 Zn (2 at 2.57, 2 at 2.93 and 2 at 2.94 Å) and 8 V (4 at 2.75 and 4 at 2.98 Å)", "Zn1": "6 Zn at 2.39 Å and 6 V at 2.93 Å [icosahedron]", "Zn2": "6 Zn (3 at 2.39 and 3 at 2.65 Å) and 6 V (3 at 2.57 and 3 at 2.94 Å)", "N": "6 V at 2.03 Å [NV₆ octahedron, angles 85 to 95°]"}, "lowest_mixture_of_other_formulas": [{"formula": "V3Zn2N", "space_group": "P4_132", "share_of_atoms": 0.857, "formation_energy_eV_per_atom": -0.646, "structure_is_from": "the Materials Project"}, {"formula": "Zn", "share_of_atoms": 0.143}], "energy_above_that_mixture_meV_per_atom": 48}, "structure": {"origin_choice": 2, "cell": {"a": 11.007}, "sites": [["V", "48f", 0.4484, 0.125, 0.125], ["Zn", "16c", 0, 0, 0], ["Zn", "32e", 0.2101, 0.2101, 0.2101], ["N", "16d", 0.5, 0.5, 0.5]], "relaxed_in": "r²SCAN", "before_relaxation": {"source": "a calculated one from the Alexandria database", "space_group": "Fd-3m", "origin_choice": 2, "cell": {"a": 11.124}, "sites": [["V", "48f", 0.449, 0.125, 0.125], ["Zn", "16c", 0, 0, 0], ["Zn", "32e", 0.2108, 0.2108, 0.2108], ["N", "16d", 0.5, 0.5, 0.5]]}}, "notes_on_the_results": {"notes": ["The relaxed crystal is itself among the listed phases, one built by analogy with a form of Nb₃Zn₃N.", "No lower state came from starting with parallel or opposed spins. The first, coarse run had moments, which died in the relaxation."]}, "run_times": {"relaxation_and_ground_state": ["The learned potential PET-OMat, first guess at the structure, which DFT may not use (28 atoms): 12 s on 4 vCPUs (AMD EPYC).", "r²SCAN single point, 3 runs (28 atoms): from 14 s (5×5×5 k-mesh, light settings) to 23 s (128 k-points, light settings) on 4 vCPUs (Intel Xeon), summing to 57 s.", "r²SCAN single point, 10 runs: from 9 s to 40 s (both of those: 28 atoms, 5×5×5 k-mesh, spin-polarised, light settings) on 16 vCPUs (Intel Xeon), summing to 3.6 min.", "r²SCAN relaxation, 2 runs (28 atoms, 5×5×5 k-mesh, spin-polarised, 4 steps): 17 to 21 s each on 16 vCPUs (Intel Xeon).", "r²SCAN single point with band energies (28 atoms, 5×5×5 k-mesh, bands at 47 k-points): 20 s on 16 vCPUs (Intel Xeon).", "Together these used 78 vCPU-minutes."]}}